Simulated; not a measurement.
{"formula": "Cs4RbH5", "space_group": "R-3m", "property": "spin–orbit splittings at the band edges", "method": {"name": "r²SCAN with spin–orbit coupling", "program": "dft", "known_error": "In our tests on 11 semiconductors with no atom heavier than tellurium, r²SCAN's split-off energies were typically 5% under the measured ones (in Carrier and Wei, arXiv:cond-mat/0403409), while its gaps are usually too narrow, and its spin splittings have had only one test against measurement (Sakano et al., arXiv:1205.3005)."}, "notes": ["The bands, and so the gap, were made self-consistent with spin–orbit coupling, with no atom moved.", "The crystal has an inversion, which with time reversal keeps every level twofold, so no band's spins are split.", "Coordinates of k are in the reciprocal axes of the conventional cell.", "The remaining notes are on the crystal's structure and ground state.", "The gap in r²SCAN+rVV10 is typically 20 to 30% too narrow, by our tests."], "values": {"r²SCAN_gap_without_the_coupling_eV": 2.69, "r²SCAN_gap_with_the_coupling_eV": 2.69, "valence_top_at": "zone-boundary point k = (0, 0, 1.5)", "conduction_bottom_at": "zone-boundary point k = (0.5, 0, 0.5)", "valence_spin_splitting_meV": 0, "valence_spin_splitting_coefficient_α_eV_Å": 0, "conduction_spin_splitting_meV": 0, "conduction_spin_splitting_coefficient_α_eV_Å": 0}, "structure": {"cell": {"a": 4.389, "c": 54.07}, "sites": [["Cs", "6c", 0, 0, 0.2006], ["Cs", "6c", 0, 0, 0.3981], ["Rb", "3a", 0, 0, 0], ["H", "3b", 0, 0, 0.5], ["H", "6c", 0, 0, 0.0987], ["H", "6c", 0, 0, 0.303]], "relaxed_in": "r²SCAN+rVV10", "starting_structure": "a calculated one from the Alexandria database"}, "ground_state": {"method": "r²SCAN+rVV10", "program": "dft", "energy_above_hull_meV_per_atom": 8, "magnetic_order": "none"}, "notes_on_the_results": {"notes": ["Without the coupling, neither edge is a threefold level that lies clear of the other bands, so no split-off energy is given."]}, "run_times": {"this_property": ["r²SCAN single point, 2 runs (10 atoms): 7 s (49 k-points) and 10 s (169 k-points) on 4 vCPUs (AMD EPYC).", "r²SCAN single point with band energies, 2 runs (10 atoms, 49 k-points): 7 s (bands at 8 k-points) and 9 s (bands at 29 k-points) on 4 vCPUs (AMD EPYC).", "r²SCAN+SOC single point with band energies (10 atoms, 49 k-points, with a search for the band edges over many further k-points): 9 s on 16 vCPUs (AMD EPYC).", "Together these used 4.6 vCPU-minutes."]}}